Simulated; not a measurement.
{"formula": "BaAg2S2", "space_group": "P-3m1", "property": "point defect", "of": {"defect": "Ag vacancy"}, "method": {"name": "r²SCAN supercell at one k-point, searched from several starting structures in PBEsol, corrected for its size, and set against HSE06's band edges", "program": "VASP 6.6.1, with our DFT code for the band edges and the permittivity, and pydefect 0.10.1 for the correction"}, "notes": ["Charges from +1 to −1 were calculated, in a supercell of 50 atoms whose images lie 10.5 Å apart. There, at one mean-value k-point, away from Γ, VASP relaxed eight defect structures with PBEsol, and then, with r²SCAN, the best at each charge that the defect held. A relaxation stops, often at its first step in the second functional, once it is predicted to gain under 4 meV more in the first or 8 meV in the second, and that gain is counted. One that runs out of steps may have up to 50 meV left. The size correction (after Kumagai and Oba) uses a static permittivity of 13.4 to 15.9 by axis.", "Only the nearest neighbours are listed, so longer bonds may be left out.", "The remaining notes are on the crystal's structure and ground state.", "A real form can lie above another if it is made at high pressure or temperature. DFT can also misrank two forms, as r²SCAN puts rutile above anatase, and hcp Co above bcc.", "r²SCAN puts Cu's and Ag's filled d levels too high, so such a compound's gap is typically 0.6 to 1.1 eV too narrow, and can close."], "caution": "The crystal's structure or ground state is in some doubt; see the notes after the results.", "values": {"host_band_gap_eV": 1.97, "stable_charges": [0, -1], "transition_levels": [{"charges": "0/-1", "above_valence_band_eV": 0.04, "below_conduction_band_eV": 1.92, "kind": "shallow acceptor"}], "formation_energy_with_fermi_level_at_valence_band_top_eV": {"0": 1.2, "-1": 1.25}, "formation_energy_with_fermi_level_in_mid_gap_eV": 0.26, "growth_for_these_energies": {"favours_the_defect": "most", "chemical_potentials_from_elements_at_0_K_eV": {"Ag": -0.11}, "in_equilibrium_with": ["the phases into which the crystal would decompose, in its place", "solid BaS from the Materials Project", "solid BaAg₈S₅ from the Materials Project", "solid Ba₂Ag₈S₇ from the Materials Project"]}, "opposite_growth": {"chemical_potentials_from_elements_at_0_K_eV": {"Ag": 0.0}, "in_equilibrium_with": ["the phases into which the crystal would decompose, in its place", "elemental Ag"], "adds_to_formation_energy_eV": 0.11}}, "structure": {"cell": {"a": 4.385, "c": 7.241}, "sites": [["Ag", "2d", "1/3", "2/3", 0.3764], ["Ba", "1a", 0, 0, 0], ["S", "2d", "1/3", "2/3", 0.7441]], "relaxed_in": "r²SCAN", "starting_structure": "a measured one from the Crystallography Open Database"}, "ground_state": {"method": "r²SCAN", "program": "our DFT code", "energy_above_hull_meV_per_atom": 26, "magnetic_order": "none"}, "notes_on_the_results": {"notes": ["Aligned by the mean electrostatic potential, HSE06's valence-band top lies 0.47 eV below r²SCAN's, and its conduction-band bottom 0.19 eV above r²SCAN's, whose gap is 1.30 eV with the supercell's settings. Unless it is said below, a deep level stays put while those edges move, so its depth changes by that edge's shift.", "The level (0/−1) is shallow: no deeper state of its hole was found by a search that began in PBEsol, and a hydrogen-like model with a calculated band mass of 0.73 free-electron masses binds it by roughly 0.044 eV.", "At a charge of −1, one Ag atom nearby moves 1.5 Å, to lie between two empty sites, and then has 2 S at 2.35 Å.", "These energies put the crystal 7 meV per atom above its competing phases of other formulas, which is within the functional's error, so it is taken as level with them, which narrows the chemical potentials' range or fixes them.", "With the Fermi level less than 0.72 eV below the conduction-band bottom its energy is below zero, so it would form until it had pushed the Fermi level back.", "The remaining notes are on the crystal's structure and ground state.", "The crystal lies 26 meV per atom above another structure of this formula, one from our own calculations in space group R-3."], "on_the_method": {"known_error": "This sort of defect wasn't checked systematically, but donors' levels deeper than 0.1 eV were 0.4 eV from measured ones on average, and anion vacancies' 0.6 eV; formation energies were 0.5 eV off for Schottky and Frenkel pairs, nearly all in halides, and a like calculation of neutral oxygen vacancies was 0.8 eV off."}}, "run_times": {"this_property": ["Our DFT code, r²SCAN single point (5 atoms, 108 k-points): 7 s on 4 vCPUs (Intel Xeon).", "Our DFT code, HSE06 single point (5 atoms, 144 k-points): 25 s on 16 vCPUs (Intel Xeon).", "Our DFT code, r²SCAN single point with band energies (5 atoms, 196 k-points, bands at 4 k-points): 9 s on 4 vCPUs (Intel Xeon).", "Our DFT code, r²SCAN DFPT Γ-point phonons, permittivity and Born charges with their ground state (5 atoms, 240 k-points, further k-points of its own for the field's response): 23 s on 16 vCPUs (AMD EPYC).", "pydefect, finite-size charge corrections, 7 runs: 2 to 3 s each on 4 vCPUs (Intel Xeon), summing to 17 s.", "Its runs, timed or not, include those on the perfect crystal, and any on an element, but not those behind its hull of competing phases."]}}